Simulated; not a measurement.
{"formula": "Ba3WN4", "space_group": "Pbca", "property": "vacancy", "of": {"defect": "Ba vacancy", "charge": 0}, "method": {"name": "r²SCAN supercell, relaxed in a fixed cell", "program": "dft", "known_error": "In 25 pure metals the vacancy's energy was 0.3 eV from the measured one on average and up to 1.1 eV off, and five vacancies other than O's in compounds with a gap were 0.2 to 1.1 eV too low; no alloy or metallic compound was checked, and of magnetic compounds only two oxides, whose O vacancies were 0.3 and 0.9 eV too high."}, "notes": ["Only the neutral defect was calculated, though in a crystal with a gap a charged one may cost less.", "An element's sites are numbered in the order in which the structure lists them.", "The values leave out spin–orbit coupling.", "The remaining notes are on the crystal's structure and ground state.", "The gap in r²SCAN is typically 20 to 30% too narrow, by our tests."], "caution": "Some of these results are doubtful; see the notes after them.", "values": {"formation_energy_with_its_atom_put_in_its_element_eV": null, "element_as": null, "change_of_net_moment_muB": null}, "structure": {"cell": {"a": 10.433, "b": 12.2, "c": 10.902}, "sites": [["Ba", "8c", 0.0319, 0.1051, 0.1249], ["Ba", "8c", 0.1251, 0.6432, 0.0294], ["Ba", "8c", 0.1994, 0.1196, 0.7216], ["W", "8c", 0.1982, 0.1142, 0.4038], ["N", "8c", 0.0731, 0.0161, 0.3472], ["N", "8c", 0.1207, 0.2192, 0.5034], ["N", "8c", 0.1894, 0.5368, 0.506], ["N", "8c", 0.2111, 0.6779, 0.2727]], "relaxed_in": "r²SCAN", "starting_structure": "a calculated one from the Materials Project"}, "ground_state": {"method": "r²SCAN", "program": "dft", "energy_above_hull_meV_per_atom": 0, "magnetic_order": "none"}, "notes_on_the_results": {"notes": ["Those differ slightly, which adds to the error of any difference between the runs, and can by itself fail a check.", "Its energy isn't settled. Of the 41 atoms over 5.0 Å away, it moves 1 by more than the 0.5 Å that is allowed. The largest such move is N's 1.88 Å, so the supercell may be too small for it, or the crystal unstable. With the atom put back, the supercell doesn't return to the crystal's state, but stays 3.18 eV above it. In a supercell of 64 atoms that repeats every 10.4 Å, the calculation gave 5.22 eV for the vacancy on Ba3, against bcc Ba (space group Im-3m). Relaxed again without the vacancy, the supercell stays 3.18 eV above the undistorted crystal, so the vacancy is set against the undistorted one, with only 0.05 eV taken off for that. A lone vacancy's energy in this crystal may be very different, so nothing here counts as a value. A learned potential (PET-OMat) gave DFT its first guess. 11 further starting structures for DFT had a new bond between two of the vacancy's anions. One of those gave the lowest form."]}, "run_times": {"this_property": ["The learned potential PET-OMat, relaxations of a supercell with a vacancy (63 atoms, 3 defect positions): 2.1 min on 16 vCPUs (Intel Xeon).", "r²SCAN relaxation in a fixed cell, 25 runs (4 k-points): from 32 s (63 atoms, 5 steps) to 2.3 min (63 atoms, spin-polarised, 9 steps) on 16 vCPUs (Intel Xeon), summing to 30 min.", "r²SCAN single point, 47 runs: from 22 s (63 atoms, 4 k-points) to 1.9 min (64 atoms, 3×3×3 k-mesh) on 16 vCPUs (Intel Xeon), summing to 35 min.", "r²SCAN single point, 7 runs (63 atoms, 4 k-points, spin-polarised): 77 s to 3.4 min each on 16 vCPUs (Intel Xeon), summing to 14 min.", "Together these used 22 vCPU-hours.", "Its runs, timed or not, include those on the perfect crystal, but not any shared ones behind its element's energy."]}}